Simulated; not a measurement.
{"formula": "CdSb", "space_group": "Pbca", "property": "an insulator's quasiparticle gap, with spin–orbit coupling", "method": {"name": "G₀W₀ with spin–orbit coupling, starting from the crystal as relaxed in r²SCAN+rVV10", "program": "dft", "run_in": "G₀W₀ with spin–orbit coupling", "as_run": ["G₀W₀ from r²SCAN, by the DFT code, on the structure that r²SCAN+rVV10 relaxed in the DFT code, with the screening's full dependence on frequency and without phonons. Each band edge is then moved as spin–orbit coupling moves it in r²SCAN."], "by_quantity": ["band gap, least direct gap: G₀W₀ from r²SCAN, plus r²SCAN's shift by spin–orbit coupling"], "in_general": "One step of many-body perturbation theory corrects the band edges, usually r²SCAN's. With elements beyond Ni, each then moves as spin–orbit coupling moves it in r²SCAN. Excitons and phonons are left out. On 23 heavy-atom crystals it missed measured gaps by 0.2 eV on average and 0.9 at worst, mostly too wide. Beyond those, CsF's was 0.8 too narrow. Copper's filled d levels make gaps about 1 eV too narrow, probably partly because our basis is incomplete. The DFT code calculates the quasiparticle levels, and r²SCAN's with and without the coupling. Our own scripts extrapolate the first in plane waves and k-points, interpolate them onto the crystal's denser bands, and add the coupling's effect.", "caveats": ["No parameter was fitted to measurement, but r²SCAN is G₀W₀'s usual start here because it came nearest to measured gaps in tests, which may have included this crystal."]}, "notes": ["G₀W₀ from r²SCAN, by the DFT code, on the structure that r²SCAN+rVV10 relaxed in the DFT code, with the screening's full dependence on frequency and without phonons. Each band edge is then moved as spin–orbit coupling moves it in r²SCAN."], "caution": "Some of these results are doubtful; see the notes after them.", "values": {"band_gap_by_G₀W₀_plus_r²SCAN's_shift_by_spin–orbit_coupling_in_eV": 0.46, "least_direct_gap_by_G₀W₀_plus_r²SCAN's_shift_by_spin–orbit_coupling_in_eV": 0.71, "excess_of_the_least_direct_gap_over_the_band_gap_by_G₀W₀_plus_r²SCAN's_shift_by_spin–orbit_coupling_in_eV": 0.25}, "structure": {"cell": {"a": 6.495, "b": 8.283, "c": 8.573}, "sites": [["Cd", "8c", 0.0457, 0.1207, 0.1334], ["Sb", "8c", 0.1398, 0.574, 0.8966]], "relaxed_in": "r²SCAN+rVV10", "starting_structure": "a measured one from the Crystallography Open Database"}, "notes_on_the_results": {"notes": ["Band gap in G₀W₀, with spin–orbit coupling: 0.46 eV, indirect, from a point near k = (0.43, 0, 0) to a point near k = (0.27, 0.22, 0.13). At their nearest, the two edges' k-points lie 0.25 Å⁻¹ apart. The least direct gap is 0.71 eV, at a point near k = (0.47, 0, 0). Here k is in the reciprocal axes of the conventional cell. Without the coupling the band gap is 0.48 eV. The steps and the error that follow are of that gap.", "In r²SCAN without rVV10, G₀W₀'s two edge states lie 0.35 eV apart. With bare exact exchange in place of r²SCAN's exchange and correlation they would lie 4.4 eV apart, so screening takes back 3.9 eV. The quasiparticles' weights Z are 0.76 at the top and 0.77 at the bottom.", "Convergence: 16 k-points, with the screening and the empty bands cut off at 100 eV, give an unconverged 0.44 eV. Extrapolating the mesh, from 8 and 16 points, changes that by +0.02 eV. Extrapolating the basis, by runs with harder PAW files and cutoffs of up to 260 eV on a coarser mesh, and by a remainder that is fitted to higher cutoffs in small cells, changes it by +0.02 eV. An edge lies between the mesh's points, where the correction is interpolated. The numerical error is about ±0.06 eV, mostly from the basis."], "on_the_method": {"caveats": ["An edge lies between the mesh's points, where the correction is interpolated. The numerical error is about ±0.06 eV, mostly from the basis."], "uncertainty_of_the_calculation": {"band gap": "0.06 eV"}}}, "run_times": {"this_calculation": ["G₀W₀@r²SCAN quasiparticle energies with their ground state, 3 runs (16 atoms): from 3.9 min (8 k-points, 1,187 bands, 100 eV screening cutoff) to 27 min (16 k-points, 1,187 bands, 100 eV screening cutoff) on 16 vCPUs, summing to 46 min.", "G₀W₀@r²SCAN quasiparticle energies with their ground state, 2 runs (16 atoms, 2 k-points): 2.2 min (1,187 bands, 100 eV screening cutoff) and 4.7 min (1,291 bands, 105 eV screening cutoff) on 4 vCPUs (Intel Xeon).", "G₀W₀@r²SCAN quasiparticle energies with their ground state (16 atoms, 2 k-points, 4,555 bands, 260 eV screening cutoff): 15 min on 60 vCPUs (Intel Xeon).", "r²SCAN+rVV10 single point with band energies, 2 runs (16 atoms, 54 k-points): 22 s (bands at 4 k-points) and 39 s (bands at 2 k-points) on 4 vCPUs (AMD EPYC).", "r²SCAN single point, 2 runs (16 atoms): 10 s (24 k-points) and 25 s (96 k-points) on 4 vCPUs (Intel Xeon).", "r²SCAN single point with band energies, 3 runs (16 atoms, 54 k-points): from 13 s (bands at 29 k-points) to 23 s (bands at 85 k-points) on 16 vCPUs (Intel Xeon), summing to 51 s.", "r²SCAN single point with band energies, 2 runs (16 atoms, 54 k-points): 17 s (bands at 3 k-points) and 22 s (bands at 7 k-points) on 4 vCPUs.", "r²SCAN+SOC single point with band energies (16 atoms, 54 k-points, with a search for the band edges over many further k-points): 53 min on 16 vCPUs (AMD EPYC).", "Together these used 42 vCPU-hours."]}}